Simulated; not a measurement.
{"formula": "LiMnGe2O6", "space_group": "C2/c", "property": "orbital make-up of the electronic states", "method": {"name": "r²SCAN+U (U = 1.7 eV on Mn), with Löwdin's projections of the states", "program": "our DFT code", "known_error": "In our tests on eleven compounds of Cr to Ni, VASP's U, which acts on other orbitals than our DFT code's, gave the d states 1 to 9 points more of the valence edge, in one made the lowest empty state another band's, and moved the d states' centre up by up to 0.4 eV and the anion's p down by up to 0.6 in the five where those were compared, while another choice of orbitals often changes a share by 10 to 60% of itself."}, "notes": ["Our DFT code projects the states on free atoms' orbitals, made orthogonal by Löwdin's method, and our own script averages over energy, so counts and shares are approximate.", "A shell's centre is the mean energy of the middle 80% of its filled states, over all its element's atoms, and its marks are the means around their 10% and 90% points. Its count includes its share of the bonds, so a formally empty shell has one too.", "What a shell has below the lowest energy that is counted, as in the 2s bands of N, O and F, is left out, so its count can be short.", "Energies are from the valence-band top, and states are counted down to −12 eV, or −17 for Ge 4s. A shell may have gaps between its marks, so its centre is a mean and needn't be a level. Weight in a distant band can pull a mark far out, and the centre too.", "The U lowers the filled states of the shell that it acts on and raises the empty ones, so these figures depend on its size.", "The shares of the highest filled and the lowest empty state are means over any states that are degenerate with them. Those within 0.3 eV can differ, since a flatter band nearby can outweigh that state.", "The rest of the states lies in shells that aren't named, such as most elements' outer s, or in no orbital, as between the atoms. Most metals' empty p shells aren't projected on, so their neighbours' counts and shares take in part of that weight.", "The remaining notes are on the crystal's structure and ground state.", "In our tests on oxides, the gap in r²SCAN with a U missed measured ones by 0.5 eV on average, and was about as often too wide as too narrow.", "r²SCAN+U can choose the wrong magnetic order, or give one to a crystal that really has none."], "caution": "The crystal's structure or ground state is in some doubt; see the notes after the results.", "structure": {"cell": {"a": 9.919, "b": 8.434, "c": 5.666, "beta": 108.06}, "sites": [["Li", "4e", 0, 0.2205, 0.25], ["Mn", "4e", 0, 0.5817, 0.25], ["Ge", "8f", 0.2062, 0.0916, 0.7392], ["O", "8f", 0.1084, 0.4071, 0.1678], ["O", "8f", 0.1335, 0.0261, 0.4273], ["O", "8f", 0.1417, 0.2822, 0.7141]], "relaxed_in": "r²SCAN+U (U = 1.7 eV on Mn)", "starting_structure": "a calculated one from the Alexandria database"}, "values": {"filled_shells": {"Mn 3d": {"electrons_per_atom": 4.9, "centre_eV": -3.32, "lower_mark_eV": -5.7, "upper_mark_eV": -0.6}, "Ge 4s": {"electrons_per_atom": 0.5, "centre_eV": -8.2, "lower_mark_eV": -9.3, "upper_mark_eV": -5.5}, "Ge 4p": {"electrons_per_atom": 1.0, "centre_eV": -5.03, "lower_mark_eV": -6.6, "upper_mark_eV": -2.6}, "O 2p": {"electrons_per_atom": 5.1, "centre_eV": -3.26, "lower_mark_eV": -6.5, "upper_mark_eV": -1.2}}, "shares_within_0.3_eV_of_the_valence_band_top_percent": {"O 2p": 51, "Mn 3d": 43, "Ge 4p": 1, "the rest": 5}, "shares_within_0.3_eV_of_the_conduction_band_bottom_percent": {"Mn 3d": 57, "O 2p": 28, "Ge 4p": 3, "Ge 4s": 2, "the rest": 9}, "shares_of_the_highest_filled_state_percent": {"O 2p": 53, "Mn 3d": 41, "Ge 4p": 1, "the rest": 4}, "shares_of_the_lowest_empty_state_percent": {"Mn 3d": 59, "O 2p": 24, "Ge 4p": 4, "Ge 4s": 3, "the rest": 10}}, "ground_state": {"method": "r²SCAN+U", "program": "our DFT code", "energy_above_hull_meV_per_atom": 26, "magnetic_order": "antiferromagnetic"}, "notes_on_the_results": {"notes": ["The remaining notes are on the crystal's structure and ground state.", "The electrons with a U may settle in several states, and this is the lowest that a search found in this cell."]}, "run_times": {"this_property": ["Our DFT code, r²SCAN+U single point with density of states (20 atoms, 80 k-points, 891-point k-mesh for the density of states, spin-polarised): 2.5 min on 16 vCPUs (Intel Xeon)."]}}